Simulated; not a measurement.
{"formula": "Ca4Al6O12S", "space_group": "I-43m", "property": "dielectric response", "method": {"name": "r²SCAN perturbation theory, at 0 K", "program": "dft", "known_error": "In our tests against measurements, in r²SCAN, electronic permittivities of main-group and closed-shell compounds were typically 4% too high (65 crystals), and static ones under 20 were 4% off (85, mostly measured at room temperature)."}, "notes": ["The indices and the reflectance, at normal incidence, hold well below the gap and above the vibrations, and the polarisability is by Clausius and Mossotti's relation.", "Tensors have x along a and y in the plane of a and b, and a Born tensor is that of the atom at its site's listed position, with a row for each direction of the field.", "The listed frequencies are harmonic, at Γ and transverse, with each degenerate set given once. Stability away from Γ wasn't calculated.", "The static permittivity is for a cell that keeps its shape, so it leaves out any part from a piezoelectric strain.", "The remaining notes are on the crystal's structure and ground state.", "The gap in r²SCAN is typically 20 to 30% too narrow, by our tests."], "values": {"static_permittivity": 7.1, "electronic_permittivity": 2.67, "ionic_permittivity": 4.43, "refractive_index": 1.64, "principal_refractive_indices": [1.636, 1.636, 1.636], "birefringence": 0.0, "reflectance_below_the_gap": 0.058, "electronic_polarisability_Å3_per_formula_unit": 31.4, "static_permittivity_tensor": [[7.1, 0, 0], [0, 7.1, 0], [0, 0, 7.1]], "electronic_permittivity_tensor": [[2.67, 0, 0], [0, 2.67, 0], [0, 0, 2.67]], "born_charges_e": [{"site": "Ca", "mean": 2.2, "tensor": [[2.2, -0.01, -0.01], [-0.01, 2.2, -0.01], [-0.01, -0.01, 2.2]]}, {"site": "Al", "mean": 2.49, "tensor": [[2.44, 0, 0], [0, 2.52, -0.03], [0, 0.03, 2.52]]}, {"site": "O", "mean": -1.82, "tensor": [[-1.78, 0.49, 0.04], [0.49, -1.78, 0.04], [0.05, 0.05, -1.91]]}, {"site": "S", "mean": -1.84}], "infrared_active_frequencies_cm-1": [94, 155, 225, 246, 313, 415, 436, 660, 702, 831], "permittivity_that_each_adds": [2.0, 0.0, 0.21, 0.8, 0.01, 0.71, 0.0, 0.17, 0.12, 0.41], "other_optical_frequencies_cm-1": [64, 178, 186, 190, 194, 269, 278, 286, 403, 477, 517, 550, 564, 803, 850, 874, 894], "highest_polar_longitudinal_frequency_cm-1": 910}, "structure": {"cell": {"a": 9.023}, "sites": [["Ca", "8c", 0.1777, 0.1777, 0.1777], ["Al", "12d", 0.25, 0.5, 0], ["O", "24g", 0.1461, 0.1461, 0.4253], ["S", "2a", 0, 0, 0]], "relaxed_in": "r²SCAN", "starting_structure": "a calculated one from the Materials Project"}, "ground_state": {"method": "r²SCAN", "program": "dft", "energy_above_hull_meV_per_atom": 11, "magnetic_order": "none"}, "notes_on_the_results": {"notes": ["Of the 4.43 that the ions add to the mean permittivity, 2.00 comes from the vibration at 94 cm⁻¹ (kinetic energy 63% O and 29% Ca), 0.80 from that at 246 cm⁻¹ (42% S, 41% Ca and 17% O) and 0.71 from that at 415 cm⁻¹ (53% O and 43% Al). The polar vibrations' mean frequency, weighted by what each adds and taken over inverse squares, is 134 cm⁻¹.", "The lowest optical vibration's kinetic energy is 47% O, 38% Ca and 15% Al, and the highest one's 78% O and 21% Al."]}, "run_times": {"this_property": ["r²SCAN DFPT Γ-point phonons, permittivity and Born charges with their ground state (23 atoms, 3×3×3 k-mesh, 3×3×3 k-mesh for the density and further k-points of its own for the field's response): 42 s on 16 vCPUs (AMD EPYC)."]}}